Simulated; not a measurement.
{"formula": "Np2Br3Cl3", "space_group": "P-6", "property": "relaxed structure and formation energy", "method": {"name": "r²SCAN+rVV10", "program": "dft", "known_error": "On compounds of Pa to Cm in our tests, with or without rVV10, it missed over 50 measured formation enthalpies by 0.07 to 0.08 eV per atom and 147 volumes by 2.2% on average."}, "notes": ["A learned potential took the relaxation's first steps, and DFT finished it. No distortion of lower symmetry was looked for, except any that an order of spins or orbitals brings, so the crystal may be unstable against one.", "The hull is built from a list of measured and predicted phases of these elements, in the same method. Most of those were relaxed by a learned potential and then loosely by DFT, which in a few left the potential's cell as it was.", "In our tests the cohesive energies of Th to Cm missed by up to 1 eV per atom.", "A label such as Np1 counts that element's sites, in the structure's order.", "The formation energy is relative to α-Np, solid Br₂ and Cl₂ molecules.", "Our list of phases has no other structure of this formula, so none was compared.", "A partly filled 5f shell has several states in r²SCAN, and a calculation can end in one that is up to 0.1 eV per atom above the lowest, with another gap and another ranking of the magnetic orders.", "The moments on neptunium are the spins alone, without the orbital moment, which opposes the spin and is usually as large or larger. The real moments on neptunium, and their order, may be quite different, or they may vanish.", "Neptunium has no stable isotope, so this crystal is radioactive.", "Its gap is called direct or indirect in the zone of the magnetic cell, which is twice as large as the crystal's primitive cell and folds its bands. r²SCAN puts the filled 5f levels of neptunium too high and the empty ones too low, so the real gap may be much wider than r²SCAN's, as it was by 1.5 to 2 eV in our tests of three dioxides.", "r²SCAN+rVV10 can choose the wrong magnetic order, or give one to a crystal that really has none."], "caution": "Some of these results are doubtful; see the notes after them.", "structure": {"cell": {"a": 7.624, "c": 4.335}, "sites": [["Np", "1a", 0, 0, 0], ["Np", "1d", "1/3", "2/3", 0.5], ["Br", "3j", 0.0288, 0.4173, 0], ["Cl", "3k", 0.2596, 0.2481, 0.5]], "relaxed_in": "r²SCAN+rVV10", "before_relaxation": {"source": "a calculated one from the Open Quantum Materials Database", "space_group": "P-6", "cell": {"a": 7.631, "c": 4.344}, "sites": [["Np", "1a", 0, 0, 0], ["Np", "1d", "1/3", "2/3", 0.5], ["Br", "3j", 0.0325, 0.4181, 0], ["Cl", "3k", 0.2572, 0.247, 0.5]]}}, "values": {"formation_energy_eV_per_atom": -2.243, "energy_above_hull_meV_per_atom": 0, "cohesive_energy_eV_per_atom": 4.52, "band_gap_eV": 1.97, "gap_is_direct": false, "least_direct_gap_eV": 1.99, "density_g_per_cm3": 6.24, "volume_Å3_per_atom": 27.28, "magnetic_order": "antiferromagnetic", "kind_of_order_is_decided_in_this_method": false, "net_moment_μB_per_formula_unit": 0.0, "dimensions_of_bonding": 3, "is_polar": false, "nearest_neighbours_Å": {"Np–Cl": 2.91, "Np–Br": 3.05}, "neighbours": {"Np1": "6 Cl at 2.91 Å and 3 Br at 3.08 Å [NpCl₆Br₃ tricapped trigonal prism]", "Np2": "3 Cl at 2.95 Å and 6 Br at 3.05 Å [NpCl₃Br₆ tricapped trigonal prism]", "Br": "3 Np (2 at 3.05 and 1 at 3.08 Å)", "Cl": "3 Np (2 at 2.91 and 1 at 2.95 Å)"}, "lowest_mixture_of_other_formulas": [{"formula": "NpBr3", "space_group": "P6_3/m", "share_of_atoms": 0.5, "formation_energy_eV_per_atom": -1.952, "structure_is_from": "the Materials Project"}, {"formula": "NpCl3", "space_group": "P6_3/m", "share_of_atoms": 0.5, "formation_energy_eV_per_atom": -2.533, "structure_is_from": "the Materials Project"}], "energy_above_that_mixture_meV_per_atom": -1}, "notes_on_the_results": {"notes": ["Through its 3 Br and 6 Cl, Np1 shares faces with 2 Np, and edges with 6 Np. Through its 6 Br and 3 Cl, Np2 shares faces with 2 Np, and edges with 6 Np.", "In its magnetic order, a distortion shifts atoms by up to 0.04 Å, which is averaged out in the structure that is given.", "Its bands and formation energy have no values with spin–orbit coupling, since the further runs for that didn't find the crystal's gap again, even without the coupling. In r²SCAN+rVV10 their gaps are 1.73 eV with it and none without it, on their own k-mesh.", "Its orders lie further apart than couplings of spins could put them, mostly by their fillings of the 5f orbitals, so the order is in doubt."]}, "run_times": {"relaxation_and_ground_state": ["The learned potential PET-OMat, first guess at the structure, which DFT may not use (8 atoms): 8 s on 4 vCPUs (AMD EPYC).", "r²SCAN+rVV10 single point, 4 runs (8 atoms, spin-polarised): from 66 s (112 k-points, light settings) to 2.8 min (200 k-points, light settings) on 4 vCPUs (Intel Xeon), summing to 7.0 min.", "r²SCAN+rVV10 single point, 19 runs (spin-polarised): from 28 s (8 atoms, 288 k-points, light settings) to 65 min (32 atoms, 144 k-points) on 16 vCPUs, summing to 2.5 h.", "r²SCAN+rVV10 relaxation, 8 runs (spin-polarised): from 2.6 min (16 atoms, 3×3×3 k-mesh, 4 steps) to 10 min (16 atoms, 294 k-points, 2 steps) on 16 vCPUs (Intel Xeon), summing to 37 min.", "r²SCAN+rVV10 relaxation (32 atoms, 12 k-points, spin-polarised, 5 steps): 17 min on 32 vCPUs (Intel Xeon).", "r²SCAN+rVV10 single point, with its SCF unconverged (8 atoms, 112 k-points, spin-polarised, light settings): 1.8 min on 16 vCPUs (Intel Xeon).", "r²SCAN+rVV10 relaxation, with its SCF unconverged (32 atoms, 12 k-points, spin-polarised): 6.8 min on 16 vCPUs (AMD EPYC).", "r²SCAN+rVV10 single point with band energies, 4 runs (16 atoms, spin-polarised): from 56 s (18 k-points, bands at 8 k-points) to 5.9 min (5×5×5 k-mesh, bands at 73 k-points) on 16 vCPUs, summing to 12 min.", "r²SCAN+rVV10+SOC single point with band energies, 2 runs (16 atoms, 18 k-points): 9.2 min (bands at 8 k-points) and 21 min (with a search for the band edges over many further k-points) on 16 vCPUs (Intel Xeon).", "Together these used 73 vCPU-hours."]}}